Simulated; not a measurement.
{"formula": "Ca2Au3P", "space_group": "Pmm2", "property": "Bader charges", "method": {"name": "r²SCAN, with Bader's analysis of the density", "program": "our DFT code", "known_error": "In our tests on over 100 crystals, our DFT code's and VASP's mean charges of an element differed by 0.01 e in the median, and by about 0.3 e at most, in perchlorates, where our DFT code's match a calculation with all the electrons."}, "notes": ["Sites are numbered by element in the order of the structure's list, and are given only where an element's atoms differ by 0.05 e or more.", "A Bader charge is not an oxidation state: in a salt it's usually smaller, and in an alloy it also counts how the atoms share the space.", "Our own script averages the atoms' charges, and gives any maximum of the density on a bond between two like atoms of a non-metal or metalloid to those atoms.", "Electrons between the atoms, as in an electride, count as an atom's unless the density has a maximum there.", "The values leave out spin–orbit coupling."], "values": {"mean_charges_e": {"Ca": 1.49, "Au": -0.77, "P": -0.67}, "charges_of_unlike_sites_e": {"Au1": -0.73, "Au2": -0.81, "Au3": -0.76}, "mean_basin_volumes_Å3": {"Ca": 13.7, "Au": 27.6, "P": 22.6}}, "structure": {"cell": {"a": 3.925, "b": 4.341, "c": 7.792}, "sites": [["Ca", "1a", 0, 0, 0], ["Ca", "1b", 0, 0.5, 0.4871], ["Au", "1c", 0.5, 0, 0.3043], ["Au", "1c", 0.5, 0, 0.6531], ["Au", "1d", 0.5, 0.5, 0.8596], ["P", "1d", 0.5, 0.5, 0.1726]], "relaxed_in": "r²SCAN", "starting_structure": "a calculated one from the Alexandria database"}, "ground_state": {"method": "r²SCAN", "program": "our DFT code", "energy_above_hull_meV_per_atom": 65, "magnetic_order": "none"}, "run_times": {"this_property": ["Our DFT code, r²SCAN single point with Bader charges (6 atoms, 700 k-points): 35 s on 4 vCPUs (AMD EPYC)."]}}